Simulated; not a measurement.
{"formula": "Zn3In2S6", "space_group": "P3m1", "property": "relaxed structure and ground state", "method": {"name": "revPBE", "program": "dft", "in_general": "The crystal is relaxed with density functional theory in a plane-wave PAW code, using revPBE, a GGA functional, with spin. DFT starts from a learned potential's guess (PET-MAD or PET-OMat) where that lies near the starting structure, and from the starting structure too where the guess goes far. A few collinear magnetic orders are tried wherever a moment survives, and the relaxation keeps the starting symmetry unless such an order lowers it. All this is at 0 K, for perfectly ordered crystals, without zero-point energy, spin–orbit coupling, a Hubbard U or long-range dispersion forces."}, "values": {"volume_Å3_per_atom": 22.96, "density_g_per_cm3": 4.06, "formation_energy_eV_per_atom": -0.595, "band_gap_eV": 0.0, "magnetic_order": "none"}, "structure": {"cell": {"a": 3.947, "c": 18.717}, "sites": [["Zn", "1a", 0, 0, 0], ["Zn", "1a", 0, 0, 0.4261], ["Zn", "1b", "1/3", "2/3", 0.5933], ["In", "1b", "1/3", "2/3", 0.1829], ["In", "1c", "2/3", "1/3", 0.7987], ["S", "1a", 0, 0, 0.2377], ["S", "1a", 0, 0, 0.5609], ["S", "1a", 0, 0, 0.8782], ["S", "1b", "1/3", "2/3", 0.0466], ["S", "1b", "1/3", "2/3", 0.3904], ["S", "1b", "1/3", "2/3", 0.7282]], "relaxed_in": "revPBE", "starting_structure": "a calculated one from the Materials Project", "before_relaxation": {"space_group": "P3m1", "cell": {"a": 3.906, "c": 18.784}, "sites": [["Zn", "1a", 0, 0, 0], ["Zn", "1a", 0, 0, 0.4266], ["Zn", "1b", "1/3", "2/3", 0.5981], ["In", "1b", "1/3", "2/3", 0.1764], ["In", "1c", "2/3", "1/3", 0.8028], ["S", "1a", 0, 0, 0.2313], ["S", "1a", 0, 0, 0.5636], ["S", "1a", 0, 0, 0.8804], ["S", "1b", "1/3", "2/3", 0.0429], ["S", "1b", "1/3", "2/3", 0.3894], ["S", "1b", "1/3", "2/3", 0.7323]]}}, "notes_on_the_results": {"notes": ["Relaxed Zn₃In₂S₆: space group P3m1, 11 atoms in the primitive cell, 22.96 Å³ per atom, 4.06 g/cm³", "Neighbours: Zn1, Zn2 and Zn3 have 4 S at 2.28 to 2.53 Å [ZnS₄ tetrahedron, angles 105 to 114°]. In1 has 4 S (3 at 2.50 and 1 at 2.55 Å) [InS₄ tetrahedron, angles 104 to 114°]. In2 has 6 S (3 at 2.63 and 3 at 2.72 Å) [InS₆ octahedron, angles 85 to 97°]. S1 has 3 In at 2.50 Å. S2 has 4 Zn (3 at 2.36 and 1 at 2.52 Å). S3 and S6 have 1 Zn at 2.28 to 2.53 Å and 3 In at 2.63 to 2.72 Å. S4 has 3 Zn at 2.44 Å and 1 In at 2.55 Å. S5 has 3 Zn at 2.37 Å. The shortest Zn–Zn distance is 3.87 Å and In–In 3.95 Å.", "The strongest bonds, judged by their lengths, form layers, and the shortest contact between those is Zn–S at 3.53 Å.", "DFT ends in this structure both from the starting structure and from a learned potential's guess.", "Formation energy: −0.595 eV per atom, from hcp Zn (space group P6_3/mmc), tetragonal In (space group I4/mmm) and orthorhombic S₈ (space group Fddd).", "Magnetism: no moments. No lower state came from starting with parallel spins.", "Band gap (revPBE): none, or under 0.05 eV, as the valence and conduction bands touch or nearly do. The density of states at the Fermi level, averaged over about 0.1 eV, is 0.02 per eV per atom."]}, "run_times": {"this_calculation": ["revPBE single point, 5 runs (11 atoms): from 11 s (162 k-points, light settings) to 24 s (162 k-points, spin-polarised, light settings) on 4 vCPUs (Intel Xeon), summing to 77 s.", "revPBE relaxation, 2 runs (11 atoms): 24 s (98 k-points, 6 steps) and 51 s (200 k-points, 10 steps) on 4 vCPUs (Intel Xeon).", "revPBE relaxation (11 atoms, 441 k-points, 2 steps): 11 s on 16 vCPUs (Intel Xeon).", "revPBE single point with band energies, 2 runs (11 atoms, 225 k-points): 7 s (bands at 115 k-points) and 22 s (bands at 338 k-points) on 16 vCPUs (AMD EPYC).", "revPBE single point with band energies (11 atoms, 225 k-points, bands at 8 k-points): 15 s on 4 vCPUs (Intel Xeon).", "Together these used 22 vCPU-minutes."]}}